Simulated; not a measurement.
{"material": "amorphous C₆₂B₃₈ at 3.042 g/cm³", "family": "covalent amorphous films", "design": {"base": "B", "second": "C", "second_percent": 62, "third": null, "third_percent": 0, "fourth": null, "fourth_percent": 0, "packing": 100}, "nominal_atomic_percent": {"B": 38.0, "C": 62.0}, "method": "One cell of this glass, which learned potentials quenched from the melt and DFT then relaxed. One cell's values scatter about the glass's. Springs hindered gas molecules from forming while it was hot, and where there is Si they also hinder any O from bonding to C or H. The density is an input. So fast a quench leaves far more dangling bonds than a real film has, and the composition may really crystallise or unmix. VASP then calculated the cells in r²SCAN+rVV10 at one k-point, without spin. A cell counts as relaxed if no force is over 0.15 eV/Å. A learned potential proposes how the ions follow a strain or a field, and directions in which it slides are pinned. That can leave one cell's modulus a fifth too high. The moduli are Voigt's averages, an upper bound. Neighbours are counted within 0.4 Å of the sum of their covalent radii but not across four-membered rings, and their means are over the atoms other than hydrogen. The mean bond length averages each kind of bond's median, and leaves out bonds to hydrogen. The formation energy is from the elements' crystals and molecules, whose runs had their own cutoff and k-meshes, with no correction. The electrons' responses are plain r²SCAN's. The spectrum is of independent electrons on a finer mesh, with the empty bands raised by HSE06's shift. The index is at 633 nm, from ε∞ in a finite field, with that spectrum's dispersion. A defect's absorption can pull a cell's index below √ε∞.", "check_against_measurements": {"summary": "Against measurements on deposited films, at their measured densities, this method's mean error, and its root-mean-square error in a change, were: Young's modulus 15% high and 31% (9 cases, and 4 with no value); index 31% high and 76% (10 cases, and 7 with no value); dielectric constant κ 4% low and 23% (13 cases, and 1 with no value). Over amorphous materials of all sorts, they were 1% high and 2% for 50 bond lengths, and 1% high and 13% for 53 coordination numbers. The index did no better than predicting no change. No formation energy or thermal conductivity was compared.", "properties": {"Young's modulus": {"bar": "missed, with an error in a change of 31%, against a bar of 22% and 143% for predicting no change", "least_change_taken_as_resolved": "37%"}, "dielectric constant κ": {"bar": "missed, with an error in a change of 23%, against a bar of 15% and 40% for predicting no change", "least_change_taken_as_resolved": "27%"}, "mean bond length": {"bar": "missed, with an error in a change of 2.7% among films, against a bar of 2% and 22% for predicting no change", "least_change_taken_as_resolved": "4%"}, "mean coordination number": {"bar": "missed, with an error in a change of 13% (15% among films), against a bar of 10% and 69% for predicting no change", "least_change_taken_as_resolved": "17%"}}, "failed": {"refractive index": "an error in a change of 76%, against a bar of 3.5% and 18% for predicting no change"}}, "atoms_in_the_cell": {"B": 38, "C": 62}, "density_g_per_cm3": 3.042, "youngs_modulus_gpa": 579.939, "mean_coordination": 4.28, "mean_bond_length_angstrom": 1.587, "formation_energy_ev_per_atom": 0.499, "pressure_gpa": 23.752, "bulk_modulus_gpa": 348.157, "shear_modulus_gpa": 237.218, "hse06_gap_between_levels_at_gamma_ev": 0.375, "failures": ["It gave no response to a field. Its gap in r²SCAN is under 0.25 eV, which is too narrow for a finite field."], "structure_from_the_learned_potential": {"cubic_cell_side_angstrom": 8.576, "positions_angstrom": {"B": [[8.03, 8.442, 1.6], [3.792, 2.123, 5.525], [5.701, 7.911, 5.254], [3.794, 3.835, 3.166], [7.087, 4.335, 3.84], [3.524, 0.397, 5.476], [7.247, 2.62, 6.18], [6.787, 6.115, 3.93], [1.748, 5.045, 2.54], [8.263, 1.923, 3.316], [4.254, 7.561, 0.605], [4.005, 3.419, 7.609], [1.075, 7.471, 7.987], [3.612, 2.463, 1.977], [6.829, 2.815, 1.832], [5.24, 8.054, 2.799], [4.446, 3.521, 4.653], [2.527, 2.187, 7.859], [6.282, 1.364, 5.204], [8.021, 5.619, 1.662], [1.105, 1.635, 4.926], [0.575, 5.522, 5.088], [7.711, 8.459, 6.66], [2.088, 7.685, 4.887], [4.357, 2.295, 3.613], [0.837, 6.91, 1.181], [2.08, 3.988, 6.307], [3.716, 5.576, 5.295], [8.109, 1.415, 7.294], [5.251, 0.734, 7.375], [4.498, 3.26, 0.612], [0.809, 0.647, 6.464], [2.849, 3.932, 0.558], [7.1, 7.068, 8.05], [2.143, 6.712, 2.393], [0.375, 2.599, 6.465], [8.519, 1.16, 0.374], [0.55, 6.291, 2.732]], "C": [[1.45, 6.034, 8.478], [2.662, 1.41, 4.574], [1.566, 3.129, 0.025], [7.085, 8.558, 5.272], [5.549, 5.512, 1.808], [7.99, 4.894, 0.338], [8.423, 5.789, 6.564], [2.205, 1.626, 2.129], [6.196, 0.722, 2.838], [1.122, 3.76, 3.235], [7.833, 3.435, 0.878], [5.001, 4.57, 5.521], [4.861, 0.983, 5.91], [4.264, 0.588, 8.565], [5.147, 4.185, 6.94], [3.905, 6.242, 8.075], [4.256, 5.252, 2.579], [2.051, 8.526, 7.259], [4.731, 1.705, 0.962], [3.054, 7.96, 1.586], [5.533, 4.557, 0.589], [5.404, 6.978, 4.009], [2.848, 7.797, 6.242], [3.655, 8.399, 2.883], [8.13, 8.182, 4.264], [2.371, 4.189, 3.836], [5.547, 7.111, 1.471], [7.713, 0.436, 3.02], [0.849, 0.086, 4.887], [0.946, 2.465, 2.407], [6.879, 0.563, 0.597], [6.805, 5.412, 2.554], [2.991, 7.251, 3.655], [3.049, 2.855, 6.611], [2.793, 0.774, 8.306], [0.469, 2.602, 0.926], [6.638, 3.872, 7.058], [6.086, 6.223, 7.23], [6.804, 7.622, 0.868], [8.518, 2.794, 4.956], [6.376, 5.025, 5.096], [6.737, 2.931, 3.284], [3.06, 1.13, 3.214], [5.112, 5.367, 7.954], [3.0, 5.335, 1.66], [0.059, 4.116, 4.262], [6.856, 4.062, 8.525], [3.839, 6.796, 6.664], [6.743, 0.742, 7.717], [6.105, 1.435, 1.471], [8.349, 7.154, 7.205], [5.863, 1.851, 3.775], [2.808, 5.561, 0.178], [2.142, 0.473, 1.093], [5.221, 7.056, 6.421], [2.208, 4.973, 5.12], [0.426, 5.079, 7.822], [1.025, 3.815, 7.399], [0.807, 8.479, 0.749], [4.127, 6.257, 3.86], [7.017, 5.269, 6.397], [8.31, 6.67, 4.035]]}}, "structure_relaxed_by_dft": {"cubic_cell_side_angstrom": 8.576, "positions_angstrom": {"B": [[7.991, 8.508, 1.553], [4.041, 2.172, 5.687], [5.671, 7.874, 5.237], [3.815, 3.815, 3.165], [7.196, 4.39, 3.853], [3.264, 0.496, 5.665], [7.466, 2.735, 6.299], [6.768, 6.147, 3.882], [1.673, 5.035, 2.502], [8.231, 2.012, 3.278], [4.298, 7.82, 0.918], [4.214, 3.222, 7.51], [1.007, 7.535, 7.991], [3.586, 2.566, 1.823], [6.838, 2.857, 1.815], [5.233, 8.133, 2.836], [4.614, 3.25, 4.616], [2.485, 2.115, 7.953], [6.073, 1.138, 5.025], [8.071, 5.556, 1.639], [1.018, 1.734, 5.086], [0.782, 5.249, 5.275], [7.658, 8.487, 6.649], [2.141, 7.739, 4.865], [4.24, 2.241, 3.421], [0.816, 6.931, 1.194], [2.218, 3.894, 6.373], [3.816, 5.479, 5.193], [8.112, 1.432, 7.329], [5.199, 0.678, 7.349], [4.455, 3.338, 0.539], [0.788, 0.643, 6.48], [2.813, 3.891, 0.817], [7.071, 7.077, 8.043], [2.169, 6.661, 2.378], [0.522, 2.57, 6.517], [8.513, 1.217, 0.373], [0.558, 6.31, 2.724]], "C": [[1.45, 6.113, 8.491], [2.279, 1.094, 4.572], [1.616, 3.146, 0.094], [7.071, 0.018, 5.24], [5.529, 5.53, 1.771], [8.014, 4.958, 0.278], [8.466, 5.802, 6.515], [2.229, 1.665, 2.14], [6.162, 0.808, 2.799], [1.166, 3.752, 3.305], [7.855, 3.505, 0.898], [5.065, 4.494, 5.417], [4.769, 0.801, 5.865], [4.264, 0.565, 0.024], [5.235, 4.098, 6.856], [3.822, 5.95, 7.876], [4.254, 5.247, 2.576], [2.078, 8.546, 7.232], [4.709, 1.789, 0.936], [2.971, 7.931, 1.714], [5.536, 4.574, 0.543], [5.404, 6.987, 3.94], [2.814, 7.703, 6.26], [3.662, 8.437, 2.959], [8.116, 8.285, 4.2], [2.421, 4.1, 3.854], [5.556, 7.116, 1.449], [7.704, 0.553, 2.966], [0.868, 0.096, 4.892], [0.949, 2.494, 2.423], [6.848, 0.644, 0.549], [6.811, 5.403, 2.501], [3.002, 7.216, 3.642], [3.089, 2.677, 6.7], [2.78, 0.701, 8.378], [0.464, 2.631, 0.957], [6.721, 3.9, 7.036], [6.081, 6.198, 7.195], [6.804, 7.686, 0.866], [8.395, 2.798, 5.009], [6.418, 5.025, 5.069], [6.743, 3.021, 3.261], [3.036, 1.176, 3.331], [5.111, 5.288, 7.887], [2.993, 5.347, 1.651], [0.104, 4.15, 4.331], [6.885, 4.103, 8.512], [3.832, 6.75, 6.654], [6.674, 0.767, 7.664], [6.088, 1.54, 1.43], [8.325, 7.164, 7.19], [5.797, 1.976, 3.766], [2.815, 5.7, 0.194], [2.101, 0.454, 1.162], [5.202, 7.015, 6.393], [2.321, 4.87, 5.132], [0.486, 5.112, 7.8], [1.142, 3.845, 7.433], [0.78, 8.488, 0.752], [4.125, 6.226, 3.833], [7.052, 5.28, 6.367], [8.158, 6.86, 3.81]]}}, "run_times": ["melt and quenches on learned NEPs in LAMMPS, and an anneal on PET-MAD-S 1.6, 6 runs (100 atoms): 3,734 to 6,099 s each on 4 vCPUs (AMD EPYC, Intel Xeon).", "r²SCAN+rVV10 relaxation in VASP, 6 runs (100 atoms): 345 to 987 s each on 16 vCPUs (AMD EPYC, Intel Xeon).", "r²SCAN response to a field in VASP, 3 runs (100 atoms): 723 to 939 s each on 16 vCPUs (AMD EPYC, Intel Xeon).", "r²SCAN+rVV10 force constants in VASP (100 atoms): 527 s on 16 vCPUs (AMD EPYC).", "r²SCAN+rVV10 elastic constants in VASP, with no result, 2 runs: 282 to 390 s each on 16 vCPUs (AMD EPYC, Intel Xeon).", "HSE06 levels in VASP, 4 runs (100 atoms): 35 to 70 s each on 16 vCPUs (AMD EPYC, Intel Xeon).", "r²SCAN optical spectrum in VASP, 4 runs (100 atoms): 199 to 235 s each on 16 vCPUs (AMD EPYC).", "r²SCAN response to a field in VASP, with no result: 45 s on 16 vCPUs (AMD EPYC).", "r²SCAN+rVV10 elastic constants in VASP, 4 runs (100 atoms): 524 to 1,132 s each on 16 vCPUs (AMD EPYC, Intel Xeon).", "r²SCAN+rVV10 force constants in VASP, with no result, 2 runs: 260 to 300 s each on 16 vCPUs (AMD EPYC)."]}